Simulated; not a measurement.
{"formula": "Rb2KAg3As2", "space_group": "R-3m", "property": "spin–orbit splittings at the band edges", "method": {"name": "r²SCAN with spin–orbit coupling", "program": "dft", "known_error": "In our tests on 11 semiconductors with no atom heavier than tellurium, r²SCAN's split-off energies were typically 5% under the measured ones (in Carrier and Wei, arXiv:cond-mat/0403409), while its gaps are usually too narrow, and its spin splittings have had only one test against measurement (Sakano et al., arXiv:1205.3005)."}, "notes": ["The bands, and so the gap, were made self-consistent with spin–orbit coupling, with no atom moved.", "The crystal has an inversion, which with time reversal keeps every level twofold, so no band's spins are split.", "Coordinates of k are in the reciprocal axes of the conventional cell.", "The remaining notes are on the crystal's structure and ground state.", "The gap in r²SCAN+rVV10 is typically 20 to 30% too narrow, by our tests."], "structure": {"cell": {"a": 6.077, "c": 21.547}, "sites": [["Rb", "6c", 0, 0, 0.4093], ["K", "3a", 0, 0, 0], ["Ag", "9d", 0.5, 0, 0.5], ["As", "6c", 0, 0, 0.2525]], "relaxed_in": "r²SCAN+rVV10", "starting_structure": "a calculated one from the Open Quantum Materials Database"}, "values": {"r²SCAN_gap_without_the_coupling_eV": 1.58, "r²SCAN_gap_with_the_coupling_eV": 1.52, "valence_top_at": "zone-boundary point k = (0, 0, 1.5)", "conduction_bottom_at": "zone-boundary point k = (0, 0, 1.5)", "valence_spin_splitting_meV": 0, "valence_spin_splitting_coefficient_α_eV_Å": 0, "conduction_spin_splitting_meV": 0, "conduction_spin_splitting_coefficient_α_eV_Å": 0}, "ground_state": {"method": "r²SCAN+rVV10", "program": "dft", "energy_above_hull_meV_per_atom": 28, "magnetic_order": "none"}, "notes_on_the_results": {"notes": ["Without the coupling, neither edge is a threefold level that lies clear of the other bands, so no split-off energy is given."]}, "run_times": {"this_property": ["r²SCAN single point, 2 runs (8 atoms): 7 s (196 k-points) and 10 s (50 k-points) on 4 vCPUs (Intel Xeon).", "r²SCAN single point with band energies, 2 runs (8 atoms, 50 k-points): 18 s (bands at 18 k-points) and 22 s (bands at 48 k-points) on 4 vCPUs (Intel Xeon).", "r²SCAN+SOC single point with band energies (8 atoms, 50 k-points, with a search for the band edges over many further k-points): 5 s on 16 vCPUs (AMD EPYC).", "Together these used 5.1 vCPU-minutes."]}}